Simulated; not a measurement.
{"formula": "K2(PF6)F2", "space_group": "C2/m", "property": "Bader charges", "method": {"name": "r²SCAN, with Bader's analysis of the density", "program": "our DFT code", "known_error": "In our tests on over 100 crystals, our DFT code's and VASP's mean charges of an element differed by 0.01 e in the median, and by about 0.3 e at most, in perchlorates, where our DFT code's match a calculation with all the electrons."}, "notes": ["Sites are numbered by element in the order of the structure's list, and are given only where an element's atoms differ by 0.05 e or more.", "A Bader charge is not an oxidation state: in a salt it's usually smaller, and in an alloy it also counts how the atoms share the space.", "Our own script averages the atoms' charges, and gives any maximum of the density on a bond between two like atoms of a non-metal or metalloid to those atoms.", "The remaining notes are on the crystal's structure and ground state.", "Where the moments lie on non-metals, the gap in r²SCAN can be far narrower than a hybrid functional's.", "r²SCAN can choose the wrong magnetic order, or give one to a crystal that really has none."], "caution": "The crystal's structure or ground state is in some doubt; see the notes after the results.", "structure": {"cell": {"a": 10.48, "b": 7.6, "c": 4.867, "beta": 113.68}, "sites": [["K", "4i", 0.324, 0, 0.701], ["P", "2a", 0, 0, 0], ["F", "4i", 0.0954, 0, 0.812], ["F", "4i", 0.4256, 0, 0.2958], ["F", "8j", 0.0988, 0.1508, 0.2196]], "relaxed_in": "r²SCAN", "starting_structure": "a calculated one from the Alexandria database"}, "values": {"mean_charges_e": {"K": 0.92, "P": 4.0, "F": -0.73}, "charges_of_unlike_sites_e": {"F1": -0.82, "F2": -0.45, "F3": -0.83}, "mean_basin_volumes_Å3": {"K": 19.4, "P": 2.1, "F": 15.7}}, "ground_state": {"method": "r²SCAN", "program": "our DFT code", "energy_above_hull_meV_per_atom": 38, "magnetic_order": "ferromagnetic", "kind_of_order_is_decided_in_this_method": false}, "notes_on_the_results": {"notes": ["The basins leave out 6% of the cell, where the density is under 0.001 electrons per bohr³.", "The remaining notes are on the crystal's structure and ground state.", "The magnetic order is undecided, since the lowest states are too close to rank with confidence."]}, "run_times": {"this_property": ["Our DFT code, r²SCAN single point with Bader charges (11 atoms, 256 k-points, spin-polarised): 25 s on 16 vCPUs (Intel Xeon)."]}}